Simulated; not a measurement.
{"formula": "WMoSe4", "space_group": "P-6m2", "property": "point defect", "of": {"defect": "Se vacancy", "site": ["Se", "2i", "2/3", "1/3", 0.3737]}, "method": {"name": "HSE06 supercell at one k-point, with the atoms held where r²SCAN+rVV10 left them after a search in PBEsol, and corrected for its size", "program": "VASP 6.6.1, with our DFT code for the band gap and the permittivities, and pydefect 0.10.1 for the correction", "known_error": "Seven anion vacancies' levels were 0.5 eV from measured ones on average."}, "notes": ["Charges from +2 to −2 were calculated, in a supercell of 54 atoms whose images lie 9.9 Å apart. There, at one mean-value k-point, away from Γ, VASP relaxed eleven defect structures with PBEsol, and then, with r²SCAN+rVV10, the best at each charge that the defect held. A relaxation stops, often at its first step in the second functional, once it is predicted to gain under 4 meV more in the first or 8 meV in the second, and that gain is counted. One that runs out of steps may have up to 50 meV left. The size correction (after Kumagai and Oba) uses a static permittivity of 6.6 to 15.5 by axis. Of two sites it is on the one that is lowest at a charge of +2, by 0.20 eV in PBEsol. Its other charges were started only there, and on another site its levels may differ."], "caution": "The crystal's structure or ground state is in some doubt; see the notes after the results.", "values": {"host_band_gap_eV": 1.42, "stable_charges": [0, -1], "transition_levels": [{"charges": "0/-1", "above_valence_band_eV": 0.81, "below_conduction_band_eV": 0.61}]}, "structure": {"cell": {"a": 3.305, "c": 13.125}, "sites": [["W", "1a", 0, 0, 0], ["Mo", "1d", "1/3", "2/3", 0.5], ["Se", "2h", "1/3", "2/3", 0.1267], ["Se", "2i", "2/3", "1/3", 0.3737]], "relaxed_in": "r²SCAN+rVV10", "starting_structure": "a calculated one from the Open Quantum Materials Database"}, "ground_state": {"method": "r²SCAN+rVV10", "program": "our DFT code", "energy_above_hull_meV_per_atom": 3, "magnetic_order": "none"}, "notes_on_the_results": {"notes": ["VASP then ran HSE06 on three of the defect's structures and on the perfect cell, with the atoms held. Those are the states that were stable in r²SCAN or might become so, and the hybrid hasn't tested any other charge. The valence-band top is the perfect cell's highest level, moved by r²SCAN's step from its k-point to the true top, and the gap of 1.4 eV is HSE06's by our DFT code. These values leave out spin–orbit coupling, which narrows the ground state's gap by 0.07 eV.", "As the Fermi level rises through the gap, the defect's charge goes from 0 to −1. (0/−1) lies 0.81 eV above the valence-band top and 0.61 eV below the conduction-band bottom. No positive state was found to be stable in the gap.", "Counting from the valence-band top, the study from r²SCAN+rVV10's energies, in the same gap, has (0/−1) at 0.88 eV.", "At a charge of 0, its 3 nearest Mo (at first 2.53 Å away) move about 0.05 Å inwards. At a charge of −1, with one unpaired electron and 84% of the atoms' spin on three Mo, its 3 nearest Mo (at first 2.53 Å away) move by under 0.05 Å on average.", "The remaining notes are on the crystal's structure and ground state.", "The crystal's relaxation began in space group Amm2 with 6 atoms in the primitive cell, and ended within 0.03 Å of the higher symmetry of space group P-6m2.", "At its size, the gap in r²SCAN+rVV10 is typically 20 to 40% too narrow, by our tests, and can be under half the real one."]}, "run_times": {"this_property": ["Our DFT code, r²SCAN single point, 2 runs (6 atoms): 6 s (96 k-points) and 13 s (363 k-points) on 4 vCPUs (AMD EPYC).", "Our DFT code, r²SCAN single point with band energies, 4 runs (6 atoms): from 12 s (96 k-points, bands at 131 k-points) to 16 s (96 k-points, bands at 56 k-points) on 4 vCPUs (AMD EPYC), summing to 55 s.", "Our DFT code, HSE06 single point with band energies (6 atoms, 128 k-points, bands at 4 k-points): 72 s on 16 vCPUs (AMD EPYC).", "Our DFT code, r²SCAN DFPT Γ-point phonons, permittivity and Born charges with their ground state (6 atoms, 200 k-points, further k-points of its own for the field's response): 44 s on 16 vCPUs (AMD EPYC).", "pydefect, finite-size charge corrections, 13 runs: 2 to 3 s each on 4 vCPUs, summing to 31 s.", "Its runs, timed or not, include those on the perfect crystal, and the semilocal search for the defect's structures."]}}